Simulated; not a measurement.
{"formula": "BiNiO3", "space_group": "R3", "property": "refractive index and optical absorption", "method": {"name": "r²SCAN+U by independent particles, moved to HSE06's gap, without excitons, local fields, phonons or spin–orbit coupling", "program": "dft", "known_error": "We have no test on magnets, and in our tests on 54 other crystals with direct gaps over 1.2 eV, it missed the refractive index measured below the gap by 3% on average."}, "notes": ["In a magnet one shift for all transitions is crude, and those within an ion's own shell, which colour many such crystals, are missing. If p, d or f levels of Bi form a band edge, spin–orbit coupling mixes them, which can brighten a weak or forbidden transition, though not one that parity forbids.", "The onsets share the error of HSE06's gap. In our tests on 44 magnetic insulators of 3d metals, HSE06 missed the measured gap, mostly an edge of absorption, by 0.7 eV on average, and was usually too wide.", "Coordinates of k are in the reciprocal axes of the conventional cell.", "The remaining notes are on the crystal's structure and ground state.", "In our tests on oxides of divalent Mn or Ni, the gap in r²SCAN with a U was mostly too narrow, by up to 1.8 eV.", "r²SCAN+U can choose the wrong magnetic order, or give one to a crystal that really has none."], "values": {"refractive_index_at_long_wavelengths": 2.54, "electronic_permittivity": 6.46, "refractive_index_at_589_nm": 3.93, "refractive_index_at_589_nm_by_polarisation": {"across c": 4.24, "along c": 3.23}, "birefringence_at_long_wavelengths": 0.092, "birefringence_at_589_nm": 1.011, "abbe_number": null, "onset_of_direct_absorption_at_1_per_μm_eV": 1.93, "onset_above_band_gap_eV": 0.32, "onset_of_direct_absorption_at_10_per_μm_eV": 2.05, "direct_absorption_at_589_nm_per_μm": 30, "efficiency_of_an_ideal_solar_cell_0.5_μm_thick_by_direct_absorption_percent": 18.7}, "structure": {"cell": {"a": 5.439, "c": 14.417}, "sites": [["Bi", "3a", 0, 0, 0], ["Bi", "3a", 0, 0, 0.4866], ["Ni", "3a", 0, 0, 0.205], ["Ni", "3a", 0, 0, 0.7015], ["O", "9b", 0.0343, 0.6861, 0.2758], ["O", "9b", 0.0787, 0.356, 0.7708]], "relaxed_in": "r²SCAN+U (U = 2.4 eV on Ni)", "starting_structure": "a calculated one from the Alexandria database"}, "ground_state": {"method": "r²SCAN+U", "program": "dft", "energy_above_hull_meV_per_atom": 37, "magnetic_order": "ferrimagnetic"}, "notes_on_the_results": {"notes": ["Every transition is moved up by 0.74 eV, which makes the least direct gap 1.93 eV, as in HSE06. The band gap in HSE06 is 1.62 eV, and without phonons nothing is absorbed between the two.", "The transition across r²SCAN+U's least direct gap, at a point near k = (0.13, −0.1, 1.47), is weak: its Kane energy 2|p|²/m is 0.28 eV, as a mean over polarisations (0.01 across c and 0.83 along c). The first transition at that point whose mean Kane energy is 1 eV or more lies 2.79 eV higher.", "The polarisations' onsets lie close together: their spread, from where one reaches 1 per μm to where all do, is 0.05 eV.", "Up to 9 eV, the mean ε₂, smoothed, has 6 peaks, of which the lowest in energy and the most prominent are 7.7 at 2.2 eV, 2.6 at 2.8 eV, 6.6 at 5.2 eV and 6.1 at 6.4 eV.", "Light of 589 nm lies above the direct gap, so the index there is the real part of a complex one, which we haven't tested and which can change fast with the wavelength. The mean index doesn't rise from 656 nm to 486, where it is 3.22 and 2.49, so it has no Abbe number.", "Sunlight (AM1.5G) offers 24.9 mA/cm² above the band gap of 1.62 eV, of which a film 500 nm thick on a mirror, with no reflection at its front, absorbs 15.5 by direct transitions. With only the radiative loss of a perfect absorber with that gap, a film's efficiency would be 18.7%. With so indirect a gap a real film also absorbs with a phonon's help, as silicon does, and could be far more efficient.", "The remaining notes are on the crystal's structure and ground state.", "Its opposed Ni moments are equal, as in an antiferromagnet, and it counts as ferrimagnetic only because no symmetry relates their sites."]}, "run_times": {"this_property": ["HSE06 single point with band energies (10 atoms, 4×4×4 k-mesh, bands at 2 k-points, spin-polarised): 39 s on 16 vCPUs (AMD EPYC).", "r²SCAN+U single point with independent-particle optics, 2 runs (10 atoms, 7×7×7 k-mesh, spin-polarised): 29 s (1 k-point for the optics, 24 empty bands) and 2.9 min (39 empty bands) on 16 vCPUs (AMD EPYC).", "Together these used 65 vCPU-minutes."]}}